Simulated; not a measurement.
{"property": "adsorption energy", "adsorbate": "AlCl3", "adsorbate_name": "aluminium trichloride", "adsorbate_formula": "AlCl3", "surface": "graphite(0001)", "series": ["Adsorption of AlCl3 on layered materials, changing the material"], "definition": "The energy of the slab with one adsorbate, less those of the relaxed clean slab and the free adsorbate, so that a negative one means binding. It has no zero-point, thermal or spin–orbit term.", "method": "Plane-wave PAW DFT, with a dipole correction and Gaussian smearing of 0.2 eV, extrapolated to none. r²SCAN+rVV10 relaxed the slabs at a cutoff of 570 eV with a shifted 3×3 mesh. rev-vdW-DF2 and RPBE-D3 are self-consistent single points on those structures, at 510 eV. D3 is the dftd3 library's, with zero damping for RPBE. The free adsorbate is in a box, at Γ with 0.01 eV of smearing. The DFT code's cutoffs are the middle of a smooth edge, and its single points have its search for lower electronic states. The slab's runs have no spin.", "slab": "The slab was cut from the bulk crystal, with 3 sheets. The lowest 2 are held. Its cell has 150 C, and one adsorbate on one side, which is 0.77 per nm².", "search": "The learned potential PET-MAD with D3 and another learned potential proposed poses from 208 starts and 48 further moves. DFT took a few steps in 10 trials, and went on to relax 1. The search was for the whole molecule, and didn't look for its reactions, whose products may lie much lower. Starts were put in contact, so a barrier may lie between the gas and a structure here.", "known_errors": "Against 9 measured energies of hydrocarbons, N₂ and CO on graphite or graphene, r²SCAN+rVV10 passed our check. It missed them by 0.01 eV on average (3% of their mean), and changes between like cases by 0.02 eV (7%). The other methods' errors in the energies were 6% in rev-vdW-DF2 and 6% in RPBE-D3. None of those adsorbates had Al or Cl, so this case counts as unchecked. In 76 adsorptions of molecules on silicon and, less often, its oxide and nitride, mostly weak ones, the mean differences from our values corrected to CCSD(T) were 8% (0.05 eV) for r²SCAN+rVV10, 10% for rev-vdW-DF2, 12% for ωB97M-V, 15% for RPBE-D3 and 17% for HSE06-D3. In 70 random cases, two searches that were at least as thorough as this one differed by over 0.05 eV in five (by up to 1.2 eV, or about 50%), and in a sixth only one of them found a minimum with the molecule whole. So a lower structure is missed in a few per cent or more. In 25 cases, 1.3 to 2 times the area moved the energy by 0.02 eV on average (1%), and 0.19 at most. In 27 cases on nine crystalline faces, a slab half as thick again moved it by 0.01 eV on average (1%) and 0.08 at most, but on rutile TiO₂(110) the thickness moved it by up to 0.3 eV (12%).", "notes": ["The energies count from a single molecule, but its vapour can be largely dimers or larger clusters, from which it would bind less strongly."], "adsorption_energy_eV": {"r²SCAN+rVV10": -0.57, "rev-vdW-DF2": -0.52, "RPBE-D3": -0.52}, "agreement": "The 3 functionals agree on the sign. They span 0.05 eV, or 9% of r²SCAN+rVV10's value.", "the_same_from_half_of_Al2Cl6_eV": {"r²SCAN+rVV10": 0.15, "rev-vdW-DF2": 0.11, "RPBE-D3": 0.05}, "log10_of_the_desorption_rate_per_s": {"about": "Only an estimate, which takes the binding energy for the barrier. Its prefactor of 1e16 per second is assumed, and could be off by two or three powers of ten. Each 0.1 eV of error in the energy is about another, and r²SCAN+rVV10 mostly binds too strongly, so the true rate is probably higher, and may lie outside the range. A reaction may come first.", "150 °C": {"r²SCAN+rVV10": 9, "range_over_the_functionals": [9, 10]}, "300 °C": {"r²SCAN+rVV10": 11, "range_over_the_functionals": [11, 11]}}, "in_r²SCAN+rVV10": {"geometry": {"about": "A bond here is a distance within 0.4 Å of the sum of two covalent radii, or 0.3 Å with H.", "binding": "No atom of it is within bonding distance of the surface, and it has no ordinary hydrogen bond.", "pair_that_comes_nearest_to_a_bond_ang": {"adsorbate Al to surface C": 2.94}, "height_of_its_lowest_Al_over_the_outermost_C_ang": 2.99, "its_most_changed_bonds_free_and_adsorbed_ang": {"Al–Cl": [[2.066, 2.08], [2.066, 2.079], [2.066, 2.079]]}, "largest_move_in_the_slab_but_for_H_ang": {"C": 0.08}, "shortest_distance_to_its_periodic_images_ang": 8.7}, "parts_of_the_energy_eV": {"straining_the_slab": 0.02, "straining_the_adsorbate": 0.11, "joining_the_two_in_those_shapes": -0.7}, "rVV10's_term_within_the_whole_eV": -0.36, "bader_charges_e": {"net_on_the_adsorbate's_atoms": -0.03}, "dipole_of_the_free_adsorbate_debye": 0.0, "work_function_clean_and_covered_eV": [4.29, 4.82], "vibrations": {"about": "Harmonic and unscaled. The slab is fixed. Modes against the surface are rough, and those under 100 cm⁻¹ aren't listed.", "free_per_cm": [626, 624, 385, 200, 146, 145], "adsorbed_per_cm": [598, 598, 378, 164, 144, 144], "change_of_zero_point_energy_on_adsorption_eV": 0.01}, "structure": {"about": "In Å, from the slab's nearest atom, with z along the outward normal.", "cell_ang": [[12.274, 0.0, 0.0], [-6.137, 10.629, 0.0], [0.0, 0.0, 28.0]], "adsorbate": ["Al 0.01 0.02 2.93", "Cl 0.00 -2.04 3.20", "Cl -1.77 1.07 3.19", "Cl 1.81 1.05 3.19"], "nearest_atoms_of_the_slab": ["C 0.00 0.00 0.00", "C 0.00 1.42 -0.04", "C 1.23 -0.71 -0.03", "C -1.23 -0.71 -0.03", "C 2.45 1.42 -0.07", "C -2.46 1.42 -0.07", "C 0.00 -2.84 -0.06", "C -1.23 2.13 -0.06", "C 1.23 2.13 -0.06", "C 2.46 0.00 -0.06", "C -1.23 -2.13 -0.05", "C 1.23 -2.13 -0.05", "C -2.46 0.00 -0.06"]}}, "orbital_levels_from_the_vacuum_eV": {"about": "An empty level within 1.2 eV of the vacuum is left out.", "r²SCAN+rVV10": {"free_adsorbate": {"highest_filled": -8.32, "lowest_empty": -1.8}}}, "runs_below": "They are those on the slab with its adsorbate, and any that ran out of memory. The references' had like inputs, and are left out with their warnings. The first steps were stopped after six on purpose, which the DFT code can call a failure.", "run_times": ["relaxations with a learned potential, and not DFT (154 atoms): 17 s on one shared H100.", "search for poses with the learned potential PET-MAD-S 1.6.0 and D3 (154 atoms): 2,396 s on 16 vCPUs (AMD EPYC).", "r²SCAN+rVV10 first steps from several poses in the DFT code, 3 runs (154 atoms): 793 to 1,615 s each on 8 vCPUs (AMD EPYC).", "r²SCAN+rVV10 relaxation (154 atoms): 1,573 s on 8 vCPUs (AMD EPYC).", "r²SCAN+rVV10 forces at displaced structures, for vibrations, in the DFT code (154 atoms): 2,920 s on 8 vCPUs (AMD EPYC).", "r²SCAN+rVV10 single point (154 atoms): 296 s on 8 vCPUs (AMD EPYC).", "rev-vdW-DF2 and RPBE single points (154 atoms): 218 s on 8 vCPUs (AMD EPYC)."]}